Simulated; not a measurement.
{"formula": "Y3CuSi3", "space_group": "C2/m", "property": "orbital make-up of the electronic states", "method": {"name": "r²SCAN, with Löwdin's projections of the states", "program": "our DFT code", "known_error": "In our tests on 61 crystals, our DFT code and VASP agreed within 0.05 eV on a centre and 1 point on a share nine times in ten, but another choice of orbitals often changes a share by 10 to 60% of itself, and typically moves a centre by 0.1 eV, or by 0.3 for an early metal's d and 0.7 for a metal's p."}, "notes": ["Our DFT code projects the states on free atoms' orbitals, made orthogonal by Löwdin's method, and our own script averages over energy, so counts and shares are approximate.", "A shell's centre is the mean energy of the middle 80% of its filled states, over all its element's atoms, and its marks are the means around their 10% and 90% points. Its count includes its share of the bonds, so a formally empty shell has one too.", "Energies are from the Fermi level, and states are counted down to −12 eV, or −17 for Y 4d and Si 3p. A shell may have gaps between its marks, so its centre is a mean and needn't be a level. Weight in a distant band can pull a mark far out, and the centre too.", "Densities of states are of both spins, and are converged to about 5%, except beside narrow peaks and in dips. Those at the Fermi level are averaged over about 0.1 eV, so beside a steep edge they take in its tail.", "The rest of the states lies in shells that aren't named, such as most elements' outer s, or in no orbital, as between the atoms. Most metals' empty p shells aren't projected on, so their neighbours' counts and shares take in part of that weight.", "The d shell of Y is wide enough to take in part of the neighbours' states, so its weight in the filled states and at the Fermi level can be too high."], "caution": "The crystal's structure or ground state is in some doubt; see the notes after the results.", "values": {"filled_shells": {"Y 4d": {"electrons_per_atom": 2.2, "centre_eV": -2.36, "lower_mark_eV": -7.0, "upper_mark_eV": -0.4}, "Cu 3d": {"electrons_per_atom": 9.7, "centre_eV": -3.74, "lower_mark_eV": -4.4, "upper_mark_eV": -2.7}, "Si 3p": {"electrons_per_atom": 3.1, "centre_eV": -3.02, "lower_mark_eV": -6.0, "upper_mark_eV": -1.2}}, "states_at_the_fermi_level_per_eV_per_atom": 0.3, "mean_states_per_eV_per_atom_in_ranges_from_the_fermi_level": {"−1.5 to 0 eV": 0.4, "−0.3 to 0 eV": 0.24, "0 to 0.3 eV": 0.6, "0 to 1.5 eV": 0.46}, "shares_at_the_fermi_level_percent": {"Y 4d": 68, "Si 3p": 19, "Cu 3d": 3, "the rest": 10}, "states_at_the_fermi_level_per_eV_per_atom_of_its_element": {"Y 4d": 0.47, "Cu 3d": 0.062, "Si 3p": 0.13}}, "structure": {"cell": {"a": 10.428, "b": 4.223, "c": 13.632, "beta": 110.77}, "sites": [["Y", "4i", 0.034, 0, 0.3802], ["Y", "4i", 0.1034, 0, 0.9228], ["Y", "4i", 0.247, 0, 0.2242], ["Cu", "4i", 0.2532, 0, 0.6004], ["Si", "4i", 0.3694, 0, 0.456], ["Si", "4i", 0.3892, 0, 0.9246], ["Si", "4i", 0.4565, 0, 0.7675]], "relaxed_in": "r²SCAN", "starting_structure": "a calculated one from the Alexandria database"}, "ground_state": {"method": "r²SCAN", "program": "our DFT code", "energy_above_hull_meV_per_atom": 31, "magnetic_order": "antiferromagnetic"}, "notes_on_the_results": {"notes": ["Within 1.5 eV of the Fermi level the density of states, per eV and atom and averaged over about 0.1 eV, is highest (0.73) at +0.25 eV. It stays above half of that from +0.03 to +0.47 eV. Within 1.5 eV of the Fermi level it is lowest (0.22) at −0.10 eV.", "The remaining notes are on the crystal's structure and ground state.", "Only some starts reach its moments, and DFT often gives such a metal moments that the real one lacks, so this one's may not be real."]}, "run_times": {"this_property": ["Our DFT code, r²SCAN single point with density of states (14 atoms, 9×9×9 k-mesh, 17×17×17 k-mesh for the density of states, spin-polarised): 15 min on 16 vCPUs (AMD EPYC)."]}}